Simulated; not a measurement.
{"formula": "In3Sb5O12", "space_group": "I-43m", "property": "relaxed structure and formation energy", "method": {"name": "r²SCAN", "program": "our DFT code", "known_error": "On oxides and halides in our tests, it missed measured formation enthalpies by 0.07 eV per atom and volumes by 1% on average. Its competing phases and elements may have used any of our builds. Put on one zero, their energies agreed within 0.13 meV per atom in nine of ten, but about one magnetic run in fifty ended in another state."}, "notes": ["A learned potential took the relaxation's first steps, and DFT finished it. No distortion of lower symmetry was looked for, except any that an order of spins or orbitals brings, so the crystal may be unstable against one.", "The values with spin–orbit coupling rest on a further run, with no atom moved. All the others leave it out. In our tests on six compounds, our DFT code and VASP differed by 0.01 eV per atom on average in the coupling's effect on the formation energy.", "The hull is built from a list of measured and predicted phases of these elements, in the same method. Most of those were relaxed by a learned potential and then loosely by DFT, which in a few left the potential's cell as it was.", "A label such as Sb1 counts that element's sites, in the structure's order.", "Our list of phases has no other structure of this formula, so none was compared.", "The relaxed crystal is itself among the listed phases, one from the Materials Project.", "The gap in r²SCAN is typically 20 to 30% too narrow, by our tests."], "values": {"formation_energy_eV_per_atom": -1.566, "energy_above_hull_meV_per_atom": 6, "cohesive_energy_eV_per_atom": 4.27, "band_gap_eV": 2.93, "gap_is_direct": false, "least_direct_gap_eV": 2.96, "density_g_per_cm3": 6.42, "volume_Å3_per_atom": 14.81, "magnetic_order": "none", "formation_energy_with_spin_orbit_eV_per_atom": -1.556, "band_gap_with_spin_orbit_eV": 2.92, "least_direct_gap_with_spin_orbit_eV": 2.95, "dimensions_of_bonding": 3, "is_polar": false, "nearest_neighbours_Å": {"Sb–O": 1.99, "In–O": 2.16}, "neighbours": {"In": "8 O (4 at 2.16 and 4 at 2.54 Å)", "Sb1": "6 O (3 at 2.00 and 3 at 2.69 Å) [SbO₃ trigonal pyramid]", "Sb2": "4 O (2 at 1.99 and 2 at 2.15 Å) [SbO₄, all to one side, with angles of 80, 101 and 148°]", "O1": "2 Sb at 1.99 and 2.69 Å and 2 In at 2.16 Å", "O2": "2 Sb at 2.00 and 2.15 Å (139° apart) and 2 In at 2.54 Å"}, "shortest_distances_of_other_pairs_Å": {"In–Sb": 3.5, "Sb–Sb": 3.64, "In–In": 3.74}, "lowest_mixture_of_other_formulas": [{"formula": "Sb2O3", "space_group": "Fd-3m", "share_of_atoms": 0.625, "formation_energy_eV_per_atom": -1.406, "structure_is_from": "the Materials Project"}, {"formula": "In2O3", "space_group": "Ia-3", "share_of_atoms": 0.375, "formation_energy_eV_per_atom": -1.851, "structure_is_from": "the Materials Project"}], "energy_above_that_mixture_meV_per_atom": 6}, "structure": {"cell": {"a": 10.582}, "sites": [["In", "12d", 0.25, 0.5, 0], ["Sb", "8c", 0.2412, 0.2412, 0.2412], ["Sb", "12e", 0.2836, 0, 0], ["O", "24g", 0.1027, 0.1027, 0.4028], ["O", "24g", 0.138, 0.138, 0.6607]], "relaxed_in": "r²SCAN", "before_relaxation": {"source": "a calculated one from the Materials Project", "space_group": "I-43m", "cell": {"a": 10.574}, "sites": [["In", "12d", 0.25, 0.5, 0], ["Sb", "8c", 0.241, 0.241, 0.241], ["Sb", "12e", 0.2825, 0, 0], ["O", "24g", 0.1029, 0.1029, 0.402], ["O", "24g", 0.1377, 0.1377, 0.6612]]}}, "notes_on_the_results": {"notes": ["Through its 8 O, In shares edges with 4 In and 8 Sb. Through its 6 O, Sb1 shares edges with 6 In, and corners with 6 Sb (Sb–O–Sb 101 to 139°). Through its 4 O, Sb2 shares edges with 4 In, and corners with 4 Sb (Sb–O–Sb 101 to 139°).", "The formation energy is relative to tetragonal In, rhombohedral Sb and O₂ molecules.", "No moments survive from a start with parallel spins.", "The band gap is indirect, from a point near k = (0.2, 0.2, 0) to Γ. At their nearest, the two edges' k-points lie 0.17 Å⁻¹ apart. The least direct gap lies at Γ. Here k is in the reciprocal axes of the conventional cell."]}, "run_times": {"relaxation_and_ground_state": ["The learned potential PET-MAD, first guess at the structure, which DFT may not use (40 atoms): 21 s on 4 vCPUs (AMD EPYC).", "Our DFT code, r²SCAN single point, 3 runs (40 atoms): from 13 s (3×3×3 k-mesh) to 44 s (3×3×3 k-mesh, spin-polarised) on 4 vCPUs (Intel Xeon), summing to 80 s.", "Our DFT code, r²SCAN relaxation (40 atoms, 3×3×3 k-mesh, 6 steps): 23 s on 4 vCPUs (AMD EPYC 9R45).", "Our DFT code, r²SCAN single point with band energies, 2 runs (40 atoms, 3×3×3 k-mesh): 32 s (bands at 13 k-points) and 41 s (bands at 23 k-points) on 4 vCPUs.", "Our DFT code, r²SCAN+SOC single point with band energies (40 atoms, 3×3×3 k-mesh, bands at 8 k-points): 92 s on 4 vCPUs (Intel Xeon 6975P-C).", "Together these used 19 vCPU-minutes."]}}